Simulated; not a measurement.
{"formula": "Zr2FePdBi2", "space_group": "I-42d", "property": "elastic stiffness", "method": {"name": "r²SCAN, from the stresses under strains of about 1% with the atoms relaxed, at 0 K", "program": "dft", "known_error": "In our tests of r²SCAN on semiconductors and insulators without moments, the bulk modulus was typically 6% from the measured one (167 crystals), and the shear modulus 4%, mostly too high (57)."}, "notes": ["The constants are the independent ones, in Voigt's notation, with x along a and y in the plane of a and b.", "The first three moduli are a polycrystal's, as Hill's means of Reuss's and Voigt's bounds, and they give the sound speeds and the Debye temperature. The hydrostatic bulk modulus is a single crystal's, in the limit of zero pressure. The minimum conductivity is Cahill's estimate of what vibrations alone would carry in the same solid fully disordered, at high temperature, and isn't the crystal's.", "An elastically stable crystal can still have unstable vibrations.", "The values leave out spin–orbit coupling.", "The remaining notes are on the crystal's structure and ground state.", "r²SCAN puts the magnetic metals Cr, Fe and Co too low in energy beside many of their compounds, so one that has been made can seem unstable, most of all where that element is among its competing phases."], "caution": "The crystal's structure or ground state is in some doubt; see the notes after the results.", "structure": {"cell": {"a": 6.357, "c": 12.594}, "sites": [["Zr", "8d", 0.2371, 0.25, 0.125], ["Fe", "4a", 0, 0, 0], ["Pd", "4b", 0, 0, 0.5], ["Bi", "8d", 0.7626, 0.25, 0.125]], "relaxed_in": "r²SCAN", "starting_structure": "a calculated one from the Open Quantum Materials Database"}, "values": {"bulk_modulus_GPa": 124, "shear_modulus_GPa": 53.2, "young_modulus_GPa": 140, "poisson_ratio": 0.31, "elastically_stable": true, "elastic_constants_GPa": {"C11": 206, "C12": 84.5, "C13": 79.2, "C33": 215, "C44": 50.9, "C66": 40.6}, "density_g_per_cm3": 9.96, "hydrostatic_bulk_modulus_GPa": 124, "bulk_modulus_bounds_GPa": [124, 124], "shear_modulus_bounds_GPa": [52.4, 54.0], "universal_anisotropy_index": 0.16, "bulk_over_shear_modulus": 2.32, "young_moduli_along_x_y_z_GPa": [159, 159, 172], "linear_compressibilities_along_x_y_z_per_TPa": [2.73, 2.73, 2.64], "longitudinal_sound_speed_km_per_s": 4.42, "transverse_sound_speed_km_per_s": 2.31, "mean_sound_speed_km_per_s": 2.59, "debye_temperature_K": 278, "minimum_lattice_thermal_conductivity_W_per_m_K": 0.66}, "ground_state": {"method": "r²SCAN", "program": "dft", "energy_above_hull_meV_per_atom": 54, "magnetic_order": "none"}, "notes_on_the_results": {"notes": ["The remaining notes are on the crystal's structure and ground state.", "Spin–orbit coupling narrows the gap in r²SCAN little, if at all. In our tests on such compounds of Pb, Bi or Po, that gap was typically 20 to 30% narrower than HSE06's, which may itself be too wide."]}, "run_times": {"this_property": ["r²SCAN relaxation in a fixed cell for the elastic constants, 5 runs (12 atoms, 200 k-points): from 22 s (3 steps) to 57 s (4 steps) on 16 vCPUs (AMD EPYC), summing to 3.5 min."]}}